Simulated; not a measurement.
{"formula": "ZrNbFe2", "space_group": "Fm-3m", "property": "optical response and colour of a metal", "method": {"name": "r²SCAN", "program": "dft", "known_error": "In our tests on 21 metals, its reflectance near 633 nm missed the measured one by 4 percentage points in the median, but by 19 to 28 in copper, TiN and AuAl₂, and in an earlier test by 38 in VN."}, "notes": ["The spectrum is that of independent particles, without local fields or spin–orbit coupling. The free electrons' damping isn't calculated, but taken as 0.1 eV. The transitions between bands are smeared by 0.1 eV, and their lifetimes, which would smooth peaks and dips, are left out.", "A reflectance is a flat surface's at normal incidence, and the colour is that of its mirror reflection in daylight. They and ε are means over polarisations. The film is free-standing and has that mean ε, and the sunlight is AM1.5G. The sphere is far smaller than the wavelength, and a value for a range is a mean over photon energy.", "These are the figures of the magnetic order that is given, and can change much with that order. The plasma energy and colour can be far off if the moments are false. Its magnetic order, with its orbitals, has less symmetry than the structure, and so adds to any difference between polarisations. Domains, or warmth, would average that part out.", "The lowest plasmon is taken as the first energy at which ε₁ rises through zero with an ε₂ under 2, or under 5 if that zero is sharp. The strongest peak of energy loss can lie far higher. Over 8 eV ε₁ often grazes zero, so the plasmon can be many eV wide, and another zero could have counted. Its energy hasn't been tested against measurement.", "The remaining notes are on the crystal's structure and ground state.", "r²SCAN puts the magnetic metals Cr, Fe and Co too low in energy beside many of their compounds, so one that has been made can seem unstable, most of all where that element is among its competing phases.", "r²SCAN can give a metal moments that are too large, or that the real one lacks, and can choose the wrong order."], "caution": "The crystal's structure or ground state is in some doubt; see the notes after the results.", "values": {"unscreened_plasma_energy_of_free_electrons_eV": 3.94, "lowest_plasmon_eV": 11.74, "interband_onset_eV": null, "reflectance_percent": {"450 nm": 57, "550 nm": 57, "633 nm": 59, "650 nm": 59}, "permittivity_at_633_nm": {"ε1": 2.4, "ε2": 29}, "interband_ε2": {"0.5 eV": 80, "0.75 eV": 52, "1 eV": 35, "1.25 eV": 30, "1.5 eV": 29, "2 eV": 29, "3 eV": 19, "5 eV": 14}, "colour_CIELAB": {"L*": 81, "a*": 0, "b*": 0, "C*": 0}, "sunlight_absorbed_by_an_opaque_piece_percent": 39, "daylight_through_a_10_nm_film_percent": 15, "width_of_hyperbolic_range_eV": null, "absorption_of_a_small_sphere_in_water_um2_per_um3": {"400 to 700 nm": 11, "700 to 1350 nm": 4.2}, "mean_interband_ε2_from_800_to_2500_nm": 41}, "structure": {"cell": {"a": 6.26}, "sites": [["Zr", "4a", 0, 0, 0], ["Nb", "4b", 0.5, 0.5, 0.5], ["Fe", "8c", 0.25, 0.25, 0.25]], "relaxed_in": "r²SCAN", "starting_structure": "a calculated one from the Alexandria database"}, "ground_state": {"method": "r²SCAN", "program": "dft", "energy_above_hull_meV_per_atom": 176, "magnetic_order": "antiferromagnetic"}, "notes_on_the_results": {"notes": ["The free electrons' plasma energy is 3.94 eV (4.0 at 8° from b, 4.0 at 8° from a and 3.9 along c). The mean ε₁ first rises through zero at 1.15 eV, but with an ε₂ of 32 that is too damped to count as a plasmon. The lowest zero that is sharp, or has little loss, is the plasmon at 11.74 eV.", "The mean ε₂ of the transitions between bands is already over 1 at 0.3 eV, the lowest energy that is looked at, so no onset is given. A clear window, in which it stays under 1 just above the plasmon, is looked for only where the plasmon lies under 5 eV.", "At 633 nm, depending on the polarisation, the reflectance runs from 57 to 59%, a contrast of 2 points.", "The absorption of a small sphere of it in water has no strong, clear peak between 0.5 and 5 eV, but rises to 40 μm² per μm³ by 5 eV. The sphere's plasmon needs ε₁ near −3.5 and a small ε₂.", "From 3.36 eV to 3.58 eV, ε₁ is negative for one polarisation and positive for another, and that is the widest of several such stretches. But to count as hyperbolic it has to be larger in size than ε₂ in both, and no such range is 0.05 eV wide. Within that stretch it comes nearest at 3.48 eV, where ε is −4.6 + 14i along c and 0.48 + 17i along a.", "The order of its spins splits polarisations that the structure makes alike, so its contrast between polarisations and any hyperbolic range may owe something to that order, and aren't given as values.", "The remaining notes are on the crystal's structure and ground state.", "In its magnetic order, a distortion strains the crystal by up to 1.6%, which is averaged out in the structure that is given."]}, "run_times": {"this_property": ["r²SCAN single point with independent-particle optics (8 atoms, 1,728 k-points, 137 bands, k·p interpolation between the k-points, spin-polarised): 72 s on 16 vCPUs (AMD EPYC)."]}}